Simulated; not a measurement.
{"material": "SnP", "structure_type": "space group Fm-3m", "space_group": "Fm-3m (225)", "method": "Plane-wave PAW DFT, on a perfect, fully ordered crystal. r²SCAN, PBEsol and RPBE each relaxed it at 0 K within its space group, and searched its primitive cell for a lower electronic or magnetic state. Each keeps its own lattice. The main method is r²SCAN, whose lattice and moments any further method takes, with no such search. Spin–orbit coupling is left out unless it's named. The linearised Boltzmann equation was solved with harmonic phonons and their couplings from density-functional perturbation theory. It leaves out thermal expansion, anharmonicity, defects, and scattering by other electrons or by spins. A mean resistivity is that of the mean conductivity. A mean free path is the Fermi surface's ρλ over the resistivity, unless it's weighted by the current.", "lab_check": "This method missed its lab check. At room temperature the main method differed from the measured phonon-limited resistivities of 10 compounds by a factor of 1.6 on average (7 too low). Studies of one compound can differ by 70%. It differed from 16 less certain values, most of which include defects' resistance, by a factor of 1.9 on average (15 too low).", "conventional_cell_by_method": {"r²SCAN": {"a_A": 5.5516}, "PBEsol": {"a_A": 5.5138}, "RPBE": {"a_A": 5.6343}}, "primitive_cell_in_r²SCAN": {"vectors_A": [[0.0, 2.7758, 2.7758], [2.7758, 0.0, 2.7758], [2.7758, 2.7758, 0.0]], "fractional_sites": [["Sn", 0.0, 0.0, 0.0], ["P", 0.5, 0.5, 0.5]]}, "by_method": {"r²SCAN": {"resistivity_uohm_cm": {"295 K": 9.09, "373 K": 11.8, "673 K": 21.8}, "at_295_K": {"mean_free_path_nm": 10.1, "current_weighted_mean_free_path_nm": 10.6}, "on_the_0_K_Fermi_surface": {"electron_phonon_coupling": 0.561, "transport_coupling": 0.65, "log_mean_phonon_meV": 19.5, "squared_plasma_energy_eV2": 77.6}}, "PBEsol": {"resistivity_uohm_cm": {"295 K": 6.9, "373 K": 8.97, "673 K": 16.8}, "at_295_K": {"mean_free_path_nm": 12.9, "current_weighted_mean_free_path_nm": 13.3}, "on_the_0_K_Fermi_surface": {"electron_phonon_coupling": 0.453, "transport_coupling": 0.503, "log_mean_phonon_meV": 20.6, "squared_plasma_energy_eV2": 79.2}}, "RPBE": {"resistivity_uohm_cm": {"295 K": 10.8, "373 K": 13.9, "673 K": 25.5}, "at_295_K": {"mean_free_path_nm": 8.7, "current_weighted_mean_free_path_nm": 8.97}, "on_the_0_K_Fermi_surface": {"electron_phonon_coupling": 0.6, "transport_coupling": 0.692, "log_mean_phonon_meV": 17.8, "squared_plasma_energy_eV2": 71.0}}, "r²SCAN with spin–orbit coupling": {"resistivity_uohm_cm": {"295 K": 9.31, "373 K": 12.0, "673 K": 22.3}, "at_295_K": {"mean_free_path_nm": 9.86, "current_weighted_mean_free_path_nm": 10.3}, "on_the_0_K_Fermi_surface": {"electron_phonon_coupling": 0.573, "transport_coupling": 0.664, "log_mean_phonon_meV": 19.3, "squared_plasma_energy_eV2": 77.5}}}, "mean_resistivity_at_295_K": {"range_across_methods_as_percent_of_their_mean": 43.0, "over_copper's_in_the_same_functional": {"r²SCAN": 5.48, "PBEsol": 4.25, "RPBE": 5.77, "r²SCAN with spin–orbit coupling": 5.61}}, "convergence_in_r²SCAN_at_295_K": {"meshes": {"electrons": [20, 20, 20], "phonons": [4, 4, 4], "scattering": [20, 20, 20]}, "compared_with": {"electrons": [30, 30, 30], "phonons": [6, 6, 6], "scattering": [28, 28, 28]}, "largest_change_of_the_resistivity_along_an_axis_percent": -0.3}, "run_times": ["r²SCAN relaxation of the crystal, with a search for lower electronic states, in the DFT code (2 atoms): 10 s on 32 vCPUs (AMD EPYC).", "PBEsol relaxation of the crystal, with a search for lower electronic states, in the DFT code (2 atoms): 45 s on 32 vCPUs (Intel Xeon).", "RPBE relaxation of the crystal, with a search for lower electronic states, in the DFT code (2 atoms): 53 s on 32 vCPUs (Intel Xeon).", "r²SCAN phonons and phonon-limited resistivity, in the DFT code, 2 runs (2 atoms): 136 to 191 s each on 32 vCPUs (AMD EPYC).", "PBEsol phonons and phonon-limited resistivity, in the DFT code, 2 runs (2 atoms): 64 to 87 s each on 32 vCPUs (AMD EPYC).", "RPBE phonons and phonon-limited resistivity, in the DFT code, 2 runs (2 atoms): 154 to 189 s each on 32 vCPUs (AMD EPYC 9755, Intel Xeon).", "r²SCAN with spin–orbit coupling phonons and phonon-limited resistivity, in the DFT code, 2 runs (2 atoms): 1,143 to 1,617 s each on 32 vCPUs (Intel Xeon).", "r²SCAN phonons and phonon-limited resistivity, in the DFT code (2 atoms): 77 s on one H100."]}